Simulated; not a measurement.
{"formula": "Pt3AuB", "space_group": "R-3m", "property": "electric field gradients and quadrupole couplings", "method": {"name": "r²SCAN", "program": "dft", "known_error": "These runs use's own PAW data, which differ from the ground state's."}, "notes": ["The gradients are for atoms at rest. Vzz is the tensor's principal value of largest size. A coupling is the size of eQVzz/h, for the isotope's tabulated quadrupole moment Q (Stone, IAEA, INDC(NDS)-0833, 2021).", "Spin–orbit coupling is left out, which can move the gradients at and beside Pt and Au. In our tests it moved some heavy elements' by next to nothing, and Bi's in Bi₂Se₃ by over half.", "We haven't compared a gradient at Pt with measurement, so the known error doesn't cover it."], "caution": "Some of these results are doubtful; see the notes after them.", "values": {"sites": {"Pt": {"Vzz_1e21_V_per_m2": -5.77, "asymmetry": 0.54}, "Au": {"Vzz_1e21_V_per_m2": 14.1, "asymmetry": 0.0, "Vzz_axis": "along c (towards a neighbouring Au)", "isotope": "197Au", "quadrupole_coupling_size_MHz": 186, "highest_NQR_line_MHz": 93.2}, "B": {"Vzz_1e21_V_per_m2": -0.36, "asymmetry": 0.0, "isotope": "11B", "quadrupole_coupling_size_MHz": 0.353, "highest_NQR_line_MHz": 0.176}}}, "structure": {"cell": {"a": 5.638, "c": 15.861}, "sites": [["Pt", "18h", 0.1654, 0.8346, 0.4228], ["Au", "6c", 0, 0, 0.09], ["B", "6c", 0, 0, 0.3332]], "relaxed_in": "r²SCAN", "starting_structure": "a calculated one from the Alexandria database"}, "ground_state": {"method": "r²SCAN", "program": "dft", "energy_above_hull_meV_per_atom": 0, "magnetic_order": "none"}, "notes_on_the_results": {"notes": ["By Löwdin's projections in the DFT code, Au's d orbitals hold 9.70 electrons, and dxy + dx²−y² − (dxz + dyz)/2 − dz² is −0.03, with z along the axis of Vzz. These counts move charge from anions to cations, so they compare only between sites with like neighbours, and to about 0.03 electron. A positive imbalance makes Vzz more positive, but uneven p orbitals, which aren't counted, often outweigh it.", "The gradient at Pt is what is left of large parts that cancel.", "The gradient at Au is less sure than the known error says. Those of linear gold(I) were 11 to 38% too small, and those of square-planar gold(III) up to 1.9 mm/s off, most of all where the measured one is near zero.", "At Pt and B, a coarser mesh of k-points may change the gradient by up to a quarter, or by 0.04 × 10²¹ V/m² where it is small."]}, "run_times": {"this_property": ["r²SCAN single point with electric field gradients (10 atoms, 2,700 k-points): 66 s on 4 vCPUs (Intel Xeon).", "r²SCAN single point with electric field gradients on a coarser k-mesh as a check (10 atoms, 11×11×11 k-mesh): 27 s on 4 vCPUs (Intel Xeon).", "r²SCAN single point (10 atoms, 9×9×9 k-mesh): 26 s on 4 vCPUs (Intel Xeon).", "Together these used 7.9 vCPU-minutes."]}}